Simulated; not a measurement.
{"formula": "AsN2Se2", "space_group": "C2/m", "property": "Bader charges", "method": {"name": "r²SCAN+rVV10, with Bader's analysis of the density", "program": "our DFT code", "known_error": "In our tests on over 100 crystals, our DFT code's and VASP's mean charges of an element differed by 0.01 e in the median, and by about 0.3 e at most, in perchlorates, where our DFT code's match a calculation with all the electrons."}, "notes": ["A Bader charge is not an oxidation state: in a salt it's usually smaller, and in an alloy it also counts how the atoms share the space.", "Our own script averages the atoms' charges, and gives any maximum of the density on a bond between two like atoms of a non-metal or metalloid to those atoms.", "Electrons between the atoms, as in an electride, count as an atom's unless the density has a maximum there."], "structure": {"cell": {"a": 6.27, "b": 3.587, "c": 10.023, "beta": 96.21}, "sites": [["As", "2a", 0, 0, 0], ["N", "4i", 0.0501, 0, 0.4586], ["Se", "4i", 0.3602, 0, 0.1564]], "relaxed_in": "r²SCAN+rVV10", "starting_structure": "a calculated one from the Alexandria database"}, "values": {"mean_charges_e": {"As": 0.66, "N": -0.01, "Se": -0.32}, "mean_basin_volumes_Å3": {"As": 15.4, "N": 18.4, "Se": 29.7}}, "ground_state": {"method": "r²SCAN+rVV10", "program": "our DFT code", "energy_above_hull_meV_per_atom": 84, "magnetic_order": "none"}, "run_times": {"this_property": ["Our DFT code, r²SCAN+rVV10 single point with Bader charges (5 atoms, 784 k-points): 8 s on 16 vCPUs (Intel Xeon)."]}}